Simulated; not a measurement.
{"material": "amorphous SiO₂/largely crystalline HfO₂ with an oxide layer of 50% Tc and 50% Yb", "family": "dipole layers between amorphous silica and largely crystalline hafnia", "design": {"dopant": "Tc", "codopant": "Yb", "share": 50}, "added_cations_1e14_per_cm2": {"Tc": 3.63, "Yb": 3.63}, "method": "Learned potentials made this structure. NEP89 quenched the two films, and PET-MAD relaxed them, and then, with every mass set to 25 u, melted the middle of the stack at 5000 K, held it at 3200 K for 4.5 ps, cooled it to 1400 K in 9 ps and then to 100 K, and relaxed it. r²SCAN in VASP at 420 eV (PAW, Γ point, dipole correction) then relaxed it for up to 12 steps, towards 0.12 eV/Å. Atoms tagged 0 stayed where the potentials put them, and those tagged 2 moved as one body. A threshold shift is the vacuum step of a blank, which is the same stack with a layer of HfO₂, less this stack's. The learned potential is poor for open 4f shells, so it melted Lu in place of Yb, and only the DFT relaxation tells the two apart. There Yb is trivalent, with its 4f electrons held in the core, so their levels are left out of the gap. In trials with Tc alone, no chain of bonds joined the silica to the hafnia in 8 of 11 cells. The shift of such a cell is that of two separate faces with the oxide between them, and not of a bonded gate stack. Our DFT code has no PAW file of Eu, Gd or Yb with 4f in the core, so VASP calculated these cells. The undoped ones are our DFT code's.", "check_against_measurements": "This method missed its check: for six elements, differences between mean shifts were 0.32 V off, where 0.25 was allowed and predicting no change gives 0.44. That supports a large change's direction, and not its size. The other quantities are unchecked. No measured shift was compared for Tc. No measured shift was compared for Yb.", "limits": "There is no silicon channel, gate metal or fixed charge, and the layer was put at the interface by hand. The potentials have no explicit long-range electrostatics. PET-MAD's energies favour large dipoles more than r²SCAN's do, so it probably exaggerates differences between layers. The slab's free faces can set its gap. The melt's height is fixed by an assumed volume for each oxide, which the added thickness mostly repeats.", "note": "This is one small glass. Its step scatters from glass to glass by 0.6 to 1.2 V, depending on the layer, so only the mean of many is a prediction. A state's shares are of its weight inside VASP's PAW spheres, and another division would give other shares.", "zero_of_the_shifts": "The blank only adds HfO₂ to HfO₂, which should shift nothing, yet its vacuum step lies 0.26 ± 0.05 V from that of the stack with no layer, for an unknown cause. So the zero of these shifts is unsure by about that much, and those from the blank were mostly more negative than the measured ones.", "left_out_of_the_mean_because": "the gap was under 0.2 eV", "r2SCAN": {"vacuum_step_hafnia_less_silica_eV": -1.783, "slab_gap_eV": 0.063, "highest_filled_state_shares": {"O": 0.86, "Si": 0.0, "Hf": 0.0, "Tc": 0.03, "Yb": 0.1}, "lowest_empty_state_shares": {"O": 0.37, "Si": 0.0, "Hf": 0.05, "Tc": 0.58, "Yb": 0.0}, "threshold_shift_V": 0.157, "largest_force_left_eV_per_angstrom": 0.786, "dopants": {"Tc": {"effective_coordination_number": 4.14, "oxygen_bond_angstrom": 1.756, "share_of_its_oxygens_on_Si": 0.0, "share_of_its_oxygens_on_Hf": 0.53}, "Yb": {"effective_coordination_number": 4.76, "oxygen_bond_angstrom": 2.173, "share_of_its_oxygens_on_Si": 0.5, "share_of_its_oxygens_on_Hf": 0.25}}, "Si_O_Si_bridges": 43, "oxygens_on_one_Si": 10, "O_O_bonds": 0}, "structure_from_the_learned_potentials": {"cell_angstrom": [10.5, 10.5, 31.0], "elements": "O Si O O O O O O O O O O O Si Si Si O O Si Si O O O O Si Si O Si Si O Si O Si O O O O Si O Si Si O O O Si O O O O O Si O O O O O O O Si O Si O Si O O Si Si Si Si O O O O Hf O O O Hf O O O Hf O O Hf O O Hf Hf O O Hf O O O O Hf O O O O Hf Hf O Hf O Hf Hf O Hf O O O Hf O O Hf O O Hf O O O Hf Hf O Hf O O O O Hf Hf O O Hf O O O O O Hf O O O O O Tc Yb Yb O O O O O O O Yb O O O O O O Yb O Tc Tc O O O Tc", "tags": "1001100011101111001100100000111001101100011111010110100111100001110011001211212221112211222111111221212222212112122211212211211122122112211122211111111111111111111111111111", "positions_angstrom": [[8.033, 8.743, 12.611], [8.002, 7.991, 6.213], [7.133, 3.147, 7.584], [7.97, 6.484, 9.558], [1.26, 6.219, 10.855], [8.863, 3.274, 5.676], [6.727, 7.056, 5.826], [1.797, 2.548, 8.663], [10.413, 7.434, 12.741], [1.088, 0.178, 18.084], [1.304, 0.282, 14.586], [3.029, 1.208, 6.749], [10.459, 9.885, 12.288], [3.514, 9.971, 12.303], [9.86, 3.414, 11.842], [3.14, 4.851, 13.942], [7.755, 9.486, 5.551], [6.931, 1.698, 5.327], [4.891, 4.804, 11.636], [4.083, 0.344, 17.717], [6.109, 5.636, 7.959], [7.339, 0.576, 7.687], [10.474, 3.49, 10.34], [2.779, 5.827, 8.564], [5.842, 5.8, 6.372], [6.678, 1.872, 8.454], [9.803, 2.257, 8.132], [6.895, 0.259, 6.128], [4.372, 8.805, 9.635], [3.399, 4.893, 15.531], [0.744, 6.049, 12.375], [10.271, 7.116, 8.344], [10.006, 3.238, 6.813], [3.636, 1.416, 18.84], [5.565, 3.336, 11.685], [5.298, 10.439, 6.131], [4.523, 5.3, 13.143], [6.965, 2.495, 11.536], [10.113, 4.796, 7.259], [2.876, 5.554, 6.965], [8.895, 7.682, 9.002], [7.085, 2.019, 9.974], [8.254, 3.461, 11.808], [5.7, 7.906, 9.362], [9.452, 8.636, 11.947], [0.005, 2.06, 12.506], [8.03, 8.326, 7.797], [3.49, 5.005, 10.839], [1.516, 6.285, 6.38], [4.418, 9.786, 10.938], [0.689, 0.742, 11.823], [4.183, 9.732, 8.296], [2.845, 8.657, 12.894], [0.881, 2.665, 6.164], [4.234, 6.1, 6.241], [9.376, 8.512, 10.312], [2.71, 3.38, 13.505], [3.215, 7.75, 10.065], [2.694, 6.213, 10.104], [3.01, 3.944, 6.771], [10.464, 6.344, 6.92], [6.355, 4.455, 5.556], [4.367, 0.51, 7.334], [10.322, 4.761, 12.596], [0.443, 0.908, 10.21], [6.37, 6.415, 9.387], [2.219, 2.569, 7.083], [7.271, 3.165, 5.971], [0.368, 2.278, 9.356], [5.903, 5.704, 10.75], [9.401, 7.14, 5.914], [5.075, 1.674, 8.237], [3.097, 6.954, 18.62], [9.139, 10.022, 25.245], [3.792, 7.111, 21.86], [9.635, 1.09, 16.502], [5.639, 8.558, 23.852], [2.692, 5.444, 17.314], [2.139, 0.781, 23.665], [2.14, 3.306, 23.854], [7.39, 0.815, 25.621], [9.412, 5.551, 21.588], [4.854, 3.686, 17.615], [5.505, 0.78, 17.153], [7.388, 7.44, 24.142], [3.888, 6.066, 25.613], [7.374, 2.016, 22.088], [10.017, 5.828, 18.497], [2.14, 10.023, 25.246], [3.89, 8.874, 25.673], [9.137, 0.776, 23.662], [3.994, 8.108, 20.046], [8.91, 7.008, 20.109], [7.12, 7.776, 15.412], [2.751, 4.263, 19.007], [7.231, 7.219, 22.077], [7.626, 3.158, 20.393], [3.89, 0.816, 25.617], [2.14, 8.556, 23.854], [7.415, 2.661, 16.941], [5.64, 6.032, 23.66], [5.812, 0.757, 21.456], [3.889, 2.191, 24.146], [9.139, 3.301, 23.857], [5.639, 4.775, 25.242], [7.386, 3.626, 25.672], [3.888, 7.442, 24.143], [0.243, 8.245, 20.343], [7.388, 8.874, 25.668], [4.09, 3.106, 19.797], [1.93, 6.005, 13.522], [0.39, 3.623, 25.672], [4.035, 9.324, 18.348], [5.64, 10.024, 25.245], [9.141, 8.553, 23.854], [0.386, 6.064, 25.622], [7.292, 8.337, 20.469], [7.554, 4.667, 21.814], [9.143, 6.025, 23.661], [2.052, 5.503, 21.611], [2.134, 6.03, 23.663], [3.89, 3.625, 25.671], [2.086, 8.837, 20.047], [2.058, 8.642, 17.661], [0.389, 7.436, 24.147], [0.48, 4.381, 22.055], [5.677, 5.624, 21.528], [5.786, 6.927, 19.974], [0.39, 8.872, 25.673], [7.389, 6.067, 25.613], [4.252, 1.938, 21.589], [2.139, 4.774, 25.245], [7.388, 2.188, 24.147], [5.396, 6.691, 17.178], [3.826, 4.571, 21.462], [0.39, 2.188, 24.146], [5.639, 3.308, 23.851], [0.34, 7.169, 22.095], [7.576, 9.917, 21.938], [9.088, 9.594, 20.1], [5.642, 0.782, 23.664], [9.139, 4.773, 25.245], [0.387, 0.813, 25.617], [6.688, 1.459, 19.748], [9.578, 1.695, 20.851], [0.806, 6.045, 20.077], [5.463, 9.422, 20.675], [6.958, 7.272, 16.999], [1.5, 8.314, 14.408], [7.519, 0.414, 17.236], [4.481, 0.127, 13.432], [2.311, 0.645, 12.111], [7.067, 1.266, 12.501], [0.761, 5.142, 17.208], [0.628, 9.221, 16.187], [7.463, 10.337, 15.366], [8.204, 6.104, 17.409], [6.696, 10.087, 13.539], [6.404, 4.749, 15.595], [0.248, 7.787, 18.344], [9.144, 4.353, 19.722], [3.046, 0.018, 16.469], [5.895, 4.088, 20.035], [2.362, 7.358, 16.172], [3.084, 1.549, 14.432], [5.145, 2.407, 15.055], [5.925, 3.303, 16.306], [0.791, 0.639, 16.4], [7.228, 8.678, 18.085], [0.189, 9.912, 21.955], [1.646, 2.147, 16.199], [9.199, 0.25, 21.667]]}, "structure_after_r2SCAN": {"cell_angstrom": [10.5, 10.5, 31.0], "elements": "O Si O O O O O O O O O O O Si Si Si O O Si Si O O O O Si Si O Si Si O Si O Si O O O O Si O Si Si O O O Si O O O O O Si O O O O O O O Si O Si O Si O O Si Si Si Si O O O O Hf O O O Hf O O O Hf O O Hf O O Hf Hf O O Hf O O O O Hf O O O O Hf Hf O Hf O Hf Hf O Hf O O O Hf O O Hf O O Hf O O O Hf Hf O Hf O O O O Hf Hf O O Hf O O O O O Hf O O O O O Tc Yb Yb O O O O O O O Yb O O O O O O Yb O Tc Tc O O O Tc", "tags": "1001100011101111001100100000111001101100011111010110100111100001110011001211212221112211222111111221212222212112122211212211211122122112211122211111111111111111111111111111", "positions_angstrom": [[8.027, 8.802, 12.584], [8.002, 7.991, 6.213], [7.133, 3.147, 7.584], [7.973, 6.492, 9.57], [1.229, 6.232, 10.811], [8.863, 3.274, 5.676], [6.727, 7.056, 5.826], [1.797, 2.548, 8.663], [10.366, 7.436, 12.691], [1.152, 0.21, 17.954], [1.192, 0.464, 14.49], [3.029, 1.208, 6.749], [10.496, 9.875, 12.292], [3.493, 10.038, 12.26], [9.829, 3.427, 11.834], [3.143, 4.945, 13.834], [7.755, 9.486, 5.551], [6.931, 1.698, 5.327], [4.881, 4.827, 11.596], [4.048, 0.609, 17.586], [6.109, 5.636, 7.959], [7.339, 0.576, 7.687], [10.464, 3.491, 10.343], [2.779, 5.827, 8.564], [5.842, 5.8, 6.372], [6.678, 1.872, 8.454], [9.803, 2.257, 8.132], [6.895, 0.259, 6.128], [4.379, 8.816, 9.63], [3.421, 4.984, 15.409], [0.705, 6.059, 12.32], [10.271, 7.116, 8.344], [10.006, 3.238, 6.813], [3.524, 1.669, 18.694], [5.546, 3.357, 11.66], [5.298, 10.439, 6.131], [4.541, 5.402, 13.08], [6.946, 2.516, 11.526], [10.113, 4.796, 7.259], [2.876, 5.554, 6.965], [8.895, 7.682, 9.002], [7.083, 1.998, 9.98], [8.223, 3.504, 11.793], [5.714, 7.929, 9.363], [9.442, 8.669, 11.92], [-0.062, 2.064, 12.514], [8.03, 8.326, 7.797], [3.463, 5.011, 10.831], [1.516, 6.285, 6.38], [4.412, 9.823, 10.921], [0.657, 0.771, 11.826], [4.183, 9.732, 8.296], [2.831, 8.719, 12.847], [0.881, 2.665, 6.164], [4.234, 6.1, 6.241], [9.372, 8.546, 10.294], [2.725, 3.474, 13.395], [3.226, 7.757, 10.065], [2.683, 6.226, 10.093], [3.01, 3.944, 6.771], [10.464, 6.344, 6.92], [6.355, 4.455, 5.556], [4.367, 0.51, 7.334], [10.316, 4.762, 12.602], [0.416, 0.92, 10.216], [6.374, 6.434, 9.368], [2.219, 2.569, 7.083], [7.271, 3.165, 5.971], [0.366, 2.286, 9.352], [5.888, 5.719, 10.714], [9.401, 7.14, 5.914], [5.075, 1.674, 8.237], [3.261, 7.136, 18.444], [9.358, 10.056, 24.974], [3.967, 7.163, 21.588], [9.614, 1.133, 16.505], [5.858, 8.593, 23.581], [2.877, 5.609, 17.19], [2.358, 0.816, 23.394], [2.359, 3.341, 23.582], [7.609, 0.85, 25.35], [9.655, 5.646, 21.316], [4.691, 3.94, 17.514], [5.473, 1.169, 17.11], [7.607, 7.474, 23.87], [4.107, 6.101, 25.342], [7.698, 1.991, 21.801], [10.138, 5.977, 18.21], [2.359, 10.058, 24.975], [4.109, 8.908, 25.402], [9.356, 0.81, 23.391], [4.125, 8.252, 19.846], [9.043, 7.134, 19.841], [7.006, 7.962, 15.249], [2.818, 4.608, 19.243], [7.426, 7.245, 21.816], [7.86, 3.253, 20.09], [4.109, 0.85, 25.345], [2.359, 8.591, 23.583], [7.34, 2.882, 16.872], [5.859, 6.067, 23.389], [6.03, 0.804, 21.222], [4.108, 2.226, 23.875], [9.358, 3.336, 23.586], [5.858, 4.81, 24.971], [7.605, 3.66, 25.4], [4.107, 7.477, 23.872], [0.389, 8.35, 20.099], [7.607, 8.908, 25.397], [4.184, 3.264, 19.679], [1.915, 6.072, 13.448], [0.61, 3.657, 25.4], [4.089, 9.587, 18.216], [5.859, 10.059, 24.974], [9.36, 8.587, 23.582], [0.606, 6.098, 25.35], [7.417, 8.369, 20.224], [7.786, 4.683, 21.54], [9.362, 6.06, 23.39], [2.304, 5.547, 21.218], [2.353, 6.065, 23.392], [4.109, 3.66, 25.4], [2.223, 8.938, 19.93], [2.178, 8.801, 17.455], [0.608, 7.471, 23.876], [0.706, 4.487, 21.748], [5.889, 5.66, 21.301], [5.941, 7.003, 19.757], [0.609, 8.907, 25.402], [7.608, 6.101, 25.342], [4.491, 1.984, 21.348], [2.358, 4.809, 24.974], [7.607, 2.223, 23.876], [5.48, 6.721, 17.085], [4.11, 4.596, 21.419], [0.609, 2.222, 23.874], [5.858, 3.342, 23.58], [0.492, 7.291, 21.837], [7.759, 9.956, 21.698], [9.203, 9.742, 19.786], [5.861, 0.816, 23.393], [9.358, 4.808, 24.974], [0.606, 0.848, 25.346], [7.022, 1.421, 19.508], [9.727, 1.854, 20.432], [0.855, 6.193, 19.843], [5.626, 9.51, 20.46], [7.0, 7.373, 16.808], [1.422, 8.286, 14.291], [7.496, 0.623, 17.206], [4.432, 0.201, 13.403], [2.286, 0.704, 12.094], [7.044, 1.312, 12.527], [0.975, 5.224, 17.083], [0.75, 9.309, 16.048], [7.286, 10.447, 15.362], [8.372, 6.293, 17.074], [6.619, 10.087, 13.487], [6.325, 4.868, 15.518], [0.409, 7.904, 18.127], [9.29, 4.492, 19.405], [3.099, 0.218, 16.281], [6.068, 4.1, 19.805], [2.486, 7.432, 16.039], [3.005, 1.625, 14.327], [5.077, 2.571, 14.947], [5.814, 3.44, 16.226], [0.786, 0.763, 16.296], [7.283, 8.781, 17.89], [0.301, 10.174, 21.634], [1.597, 2.291, 16.16], [9.293, 0.408, 21.27]]}, "run_times": ["melt and quench of 2 cells with the learned potential PET-MAD, 64 runs (172 atoms): 3,918 to 6,129 s each on 4 vCPUs (AMD EPYC).", "r²SCAN relaxation in VASP, 125 runs (172 atoms): 1,512 to 23,569 s each on 16 vCPUs (AMD EPYC, Intel Xeon).", "HSE06 single point in VASP, 4 runs (172 atoms): 1,584 to 2,868 s each on 16 vCPUs (AMD EPYC).", "r²SCAN relaxation in VASP, with no result as it passed its time limit, 2 runs: 24,004 s each on 16 vCPUs (AMD EPYC)."]}